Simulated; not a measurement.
{"formula": "Zr2ON2", "space_group": "P1", "property": "refractive index and optical absorption", "method": {"name": "r²SCAN by independent particles, moved to HSE06's gap, without excitons, local fields, phonons or spin–orbit coupling", "program": "dft", "known_error": "In our tests on 54 crystals with direct gaps over 1.2 eV, it missed the refractive index measured below the gap by 3% on average, while Abbe numbers were about a quarter too high, and absorption near the edge was often only half the measured."}, "notes": ["The onsets share the error of HSE06's gap. In our tests on 150 semiconductors to which it gave 1 to 4 eV, HSE06 missed the measured gap by 0.3 eV on average, and was up to about 1 eV too narrow in ionic ones.", "The remaining notes are on the crystal's structure and ground state.", "The gap in r²SCAN is typically 20 to 30% too narrow, by our tests."], "values": {"refractive_index_at_long_wavelengths": 2.56, "electronic_permittivity": 6.57, "refractive_index_at_589_nm": 2.69, "refractive_index_at_589_nm_by_polarisation": {"at 38° from a": 2.68, "at 42° from b": 2.7, "at 54° from b": 2.7}, "birefringence_at_long_wavelengths": 0.015, "birefringence_at_589_nm": 0.019, "abbe_number": 16, "onset_of_direct_absorption_at_1_per_μm_eV": 3.45, "onset_above_band_gap_eV": 0.63, "onset_of_direct_absorption_at_10_per_μm_eV": 3.93, "direct_absorption_at_589_nm_per_μm": 0, "efficiency_of_an_ideal_solar_cell_0.5_μm_thick_by_direct_absorption_percent": 2.3}, "structure": {"cell": {"a": 8.774, "b": 8.79, "c": 8.79, "alpha": 109.49, "beta": 109.56, "gamma": 109.32}, "sites": [["Zr", "1a", 0, 0, 0], ["Zr", "1a", 0.0025, 0.5022, 0.5137], ["Zr", "1a", 0.0417, 0.324, 0.8], ["Zr", "1a", 0.2159, 0.0271, 0.7511], ["Zr", "1a", 0.2484, 0.782, 0.0385], ["Zr", "1a", 0.258, 0.2833, 0.5302], ["Zr", "1a", 0.2815, 0.5247, 0.3217], ["Zr", "1a", 0.4671, 0.2354, 0.2854], ["Zr", "1a", 0.4917, 0.0663, 0.5678], ["Zr", "1a", 0.5105, 0.5718, 0.0826], ["Zr", "1a", 0.5362, 0.8156, 0.787], ["Zr", "1a", 0.7202, 0.0344, 0.2576], ["Zr", "1a", 0.7394, 0.2707, 0.0391], ["Zr", "1a", 0.7659, 0.7898, 0.5506], ["Zr", "1a", 0.7795, 0.5301, 0.8198], ["Zr", "1a", 0.9617, 0.7491, 0.2928], ["O", "1a", 0.025, 0.5202, 0.2633], ["O", "1a", 0.0266, 0.7916, 0.0854], ["O", "1a", 0.2931, 0.3166, 0.8093], ["O", "1a", 0.4776, 0.7675, 0.9932], ["O", "1a", 0.512, 0.8105, 0.5264], ["O", "1a", 0.5237, 0.5113, 0.3015], ["O", "1a", 0.7878, 0.2691, 0.8032], ["O", "1a", 0.9792, 0.2338, 0.5079], ["N", "1a", 0.0085, 0.5496, 0.7669], ["N", "1a", 0.2084, 0.2526, 0.2672], ["N", "1a", 0.2145, 0.0091, 0.4888], ["N", "1a", 0.2411, 0.5403, 0.0731], ["N", "1a", 0.2613, 0.0147, 0.0034], ["N", "1a", 0.2824, 0.5548, 0.5858], ["N", "1a", 0.4814, 0.0418, 0.8083], ["N", "1a", 0.4887, 0.0023, 0.3095], ["N", "1a", 0.523, 0.3221, 0.574], ["N", "1a", 0.7036, 0.5069, 0.0255], ["N", "1a", 0.7208, 0.2982, 0.2812], ["N", "1a", 0.7411, 0.7366, 0.7665], ["N", "1a", 0.7591, 0.8243, 0.3109], ["N", "1a", 0.7945, 0.0529, 0.0545], ["N", "1a", 0.9764, 0.0554, 0.7761], ["N", "1a", 0.9903, 0.7478, 0.5482]], "relaxed_in": "r²SCAN", "starting_structure": "a calculated one from the Materials Project"}, "ground_state": {"method": "r²SCAN", "program": "dft", "energy_above_hull_meV_per_atom": 0, "magnetic_order": "none"}, "notes_on_the_results": {"notes": ["Every transition is moved up by 0.72 eV, which makes the least direct gap 2.94 eV, as in HSE06. The band gap in HSE06 is 2.81 eV, and without phonons nothing is absorbed between the two.", "The transition across r²SCAN's least direct gap, at Γ, is weak: its Kane energy 2|p|²/m is 0.03 eV, as a mean over polarisations. The first transition at that point whose mean Kane energy is 1 eV or more lies 1.41 eV higher.", "Direct absorption that is under 1 per μm, but can still matter in a thick piece, begins at the least direct gap of 2.94 eV.", "Some polarisation reaches 1 per μm at 3.27 eV, and at 3.52 eV all of them do, a spread of 0.25 eV. The first polarisation lies at 47° from c and the last at 46° from b, 88° apart.", "Up to 10 eV, the mean ε₂, smoothed by 0.1 eV, has a peak of 7.9 at 4.9 eV.", "Sunlight (AM1.5G) offers 3.0 mA/cm² above the band gap of 2.81 eV, of which a film 500 nm thick on a mirror, with no reflection at its front, absorbs 1.0 by direct transitions. With only the radiative loss of a perfect absorber with that gap, a film's efficiency would be 2.3%."]}, "run_times": {"this_property": ["HSE06 single point with band energies (40 atoms, 3×3×3 k-mesh, bands at 9 k-points): 81 s on 32 vCPUs (AMD EPYC).", "r²SCAN single point with independent-particle optics (40 atoms, 48 k-points, 354 bands, k·p interpolation between the k-points): 2.1 min on 16 vCPUs (AMD EPYC).", "r²SCAN single point with independent-particle optics (40 atoms, 48 k-points, 1 k-point for the optics, 136 empty bands): 69 s on 16 vCPUs (AMD EPYC).", "Together these used 95 vCPU-minutes."]}}